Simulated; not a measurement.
{"formula": "CsCl", "space_group": "Pm-3m", "property": "the band gap in LAK, TASK, mTASK or HLE17, semilocal stand-ins for a hybrid", "method": {"name": "a meta-GGA made for gaps, starting from the crystal as relaxed in r²SCAN+rVV10", "program": "VASP 6.6.1", "settings": {"functional": "TASK"}, "run_in": "TASK", "in_general": "Each meta-GGA is self-consistent on the ground state's structure and magnetic order, without spin–orbit coupling. In our tests against measured gaps, mean errors for s–p semiconductors and wide-gap insulators were: TASK +0.1 and −0.5 eV, mTASK +0.4 and +0.5, LAK −0.2 and −2.4, HLE17 −0.3 and −1.7, and r²SCAN −0.6 and −2.5. All were low for oxides with empty d shells, and TASK averaged −0.7 in oxides and fluorides. VASP gives the levels, and our own scripts find the band edges. Any check in GPAW calls Libxc through a wrapper of our own for LAK and HLE17, and makes some of its PAW files afresh."}, "values": {"band_gap_in_TASK_in_eV": 7.52, "excess_of_the_least_direct_gap_over_the_band_gap_in_TASK_in_eV": 0}, "structure": {"cell": {"a": 4.085}, "sites": [["Cs", "1a", 0, 0, 0], ["Cl", "1b", 0.5, 0.5, 0.5]], "relaxed_in": "r²SCAN+rVV10", "starting_structure": "a measured one from the Crystallography Open Database"}, "notes_on_the_results": {"notes": ["Band gap in TASK, by VASP, on the structure that r²SCAN+rVV10 gave: 7.52 eV, direct, at Γ.", "Band gap in r²SCAN+rVV10 itself, by our DFT code in the ground state: 5.81 eV, direct, at Γ."]}, "run_times": {"this_calculation": ["VASP, TASK ground state and band-edge search (2 atoms, 128 k-points): 29 s on 16 vCPUs (AMD EPYC)."]}}